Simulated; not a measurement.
{"formula": "NaBa2IO6", "space_group": "Fm-3m", "property": "relaxed structure and formation energy", "method": {"name": "r²SCAN", "program": "dft", "known_error": "On oxides and halides in our tests, it missed measured formation enthalpies by 0.07 eV per atom and volumes by 1% on average. Its competing phases and elements may have used any of our builds. Put on one zero, their energies agreed within 0.13 meV per atom in nine of ten, but about one magnetic run in fifty ended in another state."}, "notes": ["A learned potential took the relaxation's first steps, and DFT finished it. No distortion of lower symmetry was looked for, except any that an order of spins or orbitals brings, so the crystal may be unstable against one.", "The values with spin–orbit coupling rest on a further run, with no atom moved. All the others leave it out.", "The hull is built from a list of measured and predicted phases of these elements, in the same method. Most of those were relaxed by a learned potential and then loosely by DFT, which in a few left the potential's cell as it was.", "The formation energy is relative to bcc Na, bcc Ba, solid I₂ and O₂ molecules.", "Our list of phases has no other structure of this formula, so none was compared.", "The gap in r²SCAN is typically 20 to 30% too narrow, by our tests."], "values": {"formation_energy_eV_per_atom": -2.004, "energy_above_hull_meV_per_atom": 0, "cohesive_energy_eV_per_atom": 4.35, "band_gap_eV": 3.26, "gap_is_direct": true, "least_direct_gap_eV": 3.26, "density_g_per_cm3": 5.95, "volume_Å3_per_atom": 14.52, "magnetic_order": "none", "formation_energy_with_spin_orbit_eV_per_atom": -1.995, "band_gap_with_spin_orbit_eV": 3.26, "least_direct_gap_with_spin_orbit_eV": 3.26, "dimensions_of_bonding": 3, "is_polar": false, "nearest_neighbours_Å": {"I–O": 1.88, "Na–O": 2.29, "Ba–O": 2.96}, "neighbours": {"Na": "6 O at 2.29 Å [NaO₆ octahedron]", "Ba": "12 O at 2.96 Å [BaO₁₂ cuboctahedron]", "I": "6 O at 1.88 Å [IO₆ octahedron]", "O": "1 I at 1.88 Å, 1 Na at 2.29 Å and 4 Ba at 2.96 Å"}, "shortest_distances_of_other_pairs_Å": {"Na–Ba": 3.61}, "lowest_mixture_of_other_formulas": [{"formula": "Ba5I2O12", "space_group": "Pnma", "share_of_atoms": 0.76, "formation_energy_eV_per_atom": -2.07, "structure_is_from": "the Materials Project"}, {"formula": "Na5IO6", "space_group": "C2/m", "share_of_atoms": 0.24, "formation_energy_eV_per_atom": -1.462, "structure_is_from": "the Materials Project"}], "energy_above_that_mixture_meV_per_atom": -80}, "structure": {"cell": {"a": 8.344}, "sites": [["Na", "4a", 0, 0, 0], ["Ba", "8c", 0.25, 0.25, 0.25], ["I", "4b", 0.5, 0.5, 0.5], ["O", "24e", 0.2744, 0, 0]], "relaxed_in": "r²SCAN", "before_relaxation": {"source": "a calculated one from the Materials Project", "space_group": "Fm-3m", "cell": {"a": 8.466}, "sites": [["Na", "4a", 0, 0, 0], ["Ba", "8c", 0.25, 0.25, 0.25], ["I", "4b", 0.5, 0.5, 0.5], ["O", "24e", 0.2749, 0, 0]]}}, "measured": ["The measured highest Raman-active phonon that isn't an LO mode is 717 cm⁻¹, by Raman spectroscopy, on a powder (Kubel et al., Zeitschrift für anorganische und allgemeine Chemie, 2013)."], "notes_on_the_results": {"notes": ["Through its 6 O, Na shares faces with 8 Ba, and corners with 6 I. Through its 12 O, Ba shares faces with 4 Na, 6 Ba and 4 I, and corners with 12 Ba. Through its 6 O, I shares faces with 8 Ba, and corners with 6 Na.", "The relaxed crystal is itself among the listed phases, one from the Materials Project, and the Materials Project or the COD lists a sample in its space group.", "No moments survive from a start with parallel spins.", "The band gap is direct, at Γ."]}, "run_times": {"relaxation_and_ground_state": ["r²SCAN single point, 3 runs (10 atoms): from 4 s (4×4×4 k-mesh) to 13 s (7×7×7 k-mesh) on 4 vCPUs (AMD EPYC), summing to 24 s.", "r²SCAN relaxation (10 atoms, 4×4×4 k-mesh, 4 steps): 7 s on 4 vCPUs (AMD EPYC).", "r²SCAN single point with band energies, 2 runs (10 atoms, 4×4×4 k-mesh): 6 s (bands at 2 k-points) and 8 s (bands at 32 k-points) on 4 vCPUs (AMD EPYC).", "r²SCAN+SOC single point with band energies (10 atoms, 4×4×4 k-mesh, bands at 8 k-points): 11 s on 4 vCPUs (AMD EPYC).", "Together these used 3.7 vCPU-minutes."]}}